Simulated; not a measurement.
{"formula": "Ag2SiP2", "space_group": "I-42d", "property": "lattice thermal conductivity", "of": {"temperature_K": 300}, "method": {"name": "the phonons' Boltzmann equation with three-phonon, four-phonon and isotope scattering, and wave-like tunnelling between branches, on forces from r²SCAN", "program": "The DFT code, phono3py 4.13 and FourPhonon 1.3, with our own scripts for the force constants", "known_error": "In our tests near 300 K, some in PBEsol, crystals that were too anharmonic for this method or had imaginary modes came out at 0.3 to 4 times the measured value."}, "notes": ["The crystal is taken as perfectly ordered, and any mixing of its elements on one kind of site, as in a solid solution, would usually lower the conductivity, and greatly if their masses differ widely.", "Wavevectors q are in the reciprocal axes of the conventional cell."], "caution": "Some of these results are doubtful; see the notes after them.", "values": {"conductivity_W_per_m_K": null}, "structure": {"cell": {"a": 6.562, "c": 8.524}, "sites": [["Ag", "8d", 0.4483, 0.25, 0.125], ["Si", "4a", 0, 0, 0], ["P", "8d", 0.8302, 0.25, 0.125]], "relaxed_in": "r²SCAN", "starting_structure": "a calculated one from the Materials Project"}, "ground_state": {"method": "r²SCAN", "program": "dft", "energy_above_hull_meV_per_atom": 0, "magnetic_order": "none"}, "notes_on_the_results": {"notes": ["The conductivity isn't settled, since at 300 K the calculated widths of its phonons are on average 14.3% of their frequencies, and we trust this perturbation theory only up to 8%. Without four-phonon scattering, whose calculated rates are unsure once they are so high, the mean width would be 3.2%. The fitted force constants give no imaginary phonon.", "The solution itself came to 0.66 W/(m K), as a mean over directions. That and the figures below may be far off, and count as no values. In our tests, crystals that were too anharmonic mostly came out at 0.4 to 0.9 times their measured conductivities, but CuI at 4 times. The force constants were fitted to the forces in 128 randomly displaced supercells, with Born charges found by perturbation theory with r²SCAN.", "By direction, the solution came to 0.66 W/(m K) in the plane of a and b, and 0.65 along c.", "The heat capacity is 1.99 MJ/(m³ K). In displacements as large as classical thermal motion's, the cubic forces are 19% of the harmonic ones. The strongest bonds set that figure, which says little of a loosely held atom. Over all the modes, most of which carry little heat, the phonons' widths are on average 14.3% of their frequencies, and would be 3.2% without four-phonon scattering. Four-phonon collisions make 34% of the scattering of those that carry the heat.", "Half of the heat is carried by phonons below 160 cm⁻¹, and nine tenths below 444, in a spectrum that reaches 525 and whose widest gap runs from 283 to 320. Half is carried by free paths of over 2.0 nm, in modes that hold 3.6% of the heat capacity. Half is carried by phonons that are faster than 1.7 km/s, and half by those that live longer than 1.3 ps. These medians follow whichever modes still carry the heat, so more scattering can raise them.", "By frequency, in steps of 50 cm⁻¹ from zero, the shares of the heat are 29, 14, 4, 22, 6, 4, 2, 5, 4 and 7%, with 2% above 500. By branch, counted from the lowest at each wavevector, the first 6 carry 10, 16, 2, 0, 2 and 2%, and the other 24 together 67%.", "These are the 8 modes with the largest shares of the heat on this mesh of 1,134 wavevectors, each with its number of equivalent wavevectors, its frequency, speed and lifetime, and their joint share: branch 2 at q = (1/9, 0, 1/7), ×8, 21 cm⁻¹, 2.5 km/s, 21 ps, 6.6%; branch 2 at q = (1/9, 0, 0), ×4, 15 cm⁻¹, 2.5 km/s, 19 ps, 3.5%; branch 1 at q = (1/9, 0, 0), ×4, 12 cm⁻¹, 2.2 km/s, 23 ps, 3.2%; branch 1 at q = (1/9, 0, 1/7), ×8, 19 cm⁻¹, 2.1 km/s, 8.5 ps, 2.0%; branch 1 at q = (0, 0, 1/7), ×2, 16 cm⁻¹, 2.6 km/s, 16 ps, 1.6%; branch 2 at q = (0, 0, 1/7), ×2, 16 cm⁻¹, 2.6 km/s, 16 ps, 1.6%; branch 2 at q = (1/9, 1/9, 1/7), ×8, 27 cm⁻¹, 2.1 km/s, 7.4 ps, 1.5%; branch 2 at q = (1/9, 1/9, 0), ×4, 24 cm⁻¹, 2.5 km/s, 6.6 ps, 1.1%. The modes nearest Γ also stand for the longer waves that the mesh misses, so their shares, and those of the lowest frequencies, depend on the mesh. The four-phonon rates are sampled at random, so the lifetime and share of a mode that is scattered mostly that way can be far off.", "It would be 113% higher without four-phonon scattering, 1% higher with one isotope of each element, and the same by relaxation times. The rise without four-phonon scattering is more than those collisions' share suggests, partly since it rests on modes with little other scattering, which are sampled coarsely. Tunnelling between modes gives 24% of it, or 0.16 W/(m K), which is left out of the shares of the heat above. Our own correction for the longest sound waves, which phono3py's mesh samples poorly, gives 7% of the conductivity. In grains of 100 nm, whose walls scatter every phonon, it is 0.61 W/(m K), or 92% as much. That includes 0.16 W/(m K) of tunnelling, which was calculated again with the walls' scattering added to the modes' widths. Of the heat in those grains, tunnelling aside, half is carried below 168 cm⁻¹ and nine tenths below 448, and the lowest three branches carry 23%. With tunnelling, the conductivity within such a grain is 0.62 W/(m K) along a, 0.62 along b and 0.60 along c. Tunnelling isn't calculated again for the mean values without four-phonon scattering and with one isotope of each element, but is held at 0.16 W/(m K).", "By the fitted force constants, the lowest optical mode at Γ is 40 cm⁻¹, moving the atoms mostly perpendicular to c, with 97% of its kinetic energy on Ag; and the lowest mode of the waves that double the cell, at the zone-boundary point q = (0, 0, 1), is 30 cm⁻¹, with 92% of its kinetic energy on Ag. Under 40 cm⁻¹ the fit can be off by tens of cm⁻¹, and can hide a weak instability. A mode can be low because its atoms are heavy, so these shares needn't show which atom is held most loosely.", "At 300 K its phonons are strongly damped. Heat then also shifts their frequencies, which is left out, and can change the value by a third or more.", "A separate calculation of its harmonic spectrum, by frozen waves, found no imaginary mode at its own wavevectors.", "The remaining notes are on the crystal's structure and ground state.", "In r²SCAN, a gap as narrow as this crystal's is often half the real one, or less."]}, "run_times": {"this_property": ["Drawing of randomly displaced supercells: 1 s on 4 vCPUs (AMD EPYC).", "r²SCAN single point, 132 runs: from 9 s (30 atoms, 36 k-points) to 61 s (50 atoms, 72 k-points) on 16 vCPUs (AMD EPYC), summing to 44 min.", "r²SCAN DFPT permittivity and Born charges with their ground state (10 atoms, 192 k-points, further k-points of its own for the field's response): 29 s on 16 vCPUs (AMD EPYC).", "phono3py and FourPhonon, phonon Boltzmann transport with three-phonon scattering and randomly sampled four-phonon processes, after a fit of force constants to given forces (10 atoms, 1,134 three-phonon q-points): 5.5 min on 16 vCPUs (AMD EPYC).", "Together these used 13 vCPU-hours."]}}